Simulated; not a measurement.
{"formula": "AgNiFeF6", "space_group": "P-31c", "property": "refractive index and optical absorption", "method": {"name": "r²SCAN+U by independent particles, moved to HSE06's gap, without excitons, local fields, phonons or spin–orbit coupling", "program": "dft", "known_error": "We have no test on magnets, and in our tests on 54 other crystals with direct gaps over 1.2 eV, it missed the refractive index measured below the gap by 3% on average."}, "notes": ["In a magnet one shift for all transitions is crude, and those within an ion's own shell, which colour many such crystals, are missing.", "The onsets share the error of HSE06's gap. In our tests on 44 magnetic insulators of 3d metals, HSE06 missed the measured gap, mostly an edge of absorption, by 0.7 eV on average, and was usually too wide.", "Coordinates of k are in the reciprocal axes of the conventional cell.", "The remaining notes are on the crystal's structure and ground state.", "In our tests on five chlorides and bromides, the gap in r²SCAN with a U was up to 1.5 eV too narrow. We have tested no fluoride, whose gap may be several eV too narrow.", "r²SCAN+U can choose the wrong magnetic order, or give one to a crystal that really has none."], "caution": "The crystal's structure or ground state is in some doubt; see the notes after the results.", "values": {"refractive_index_at_long_wavelengths": 1.6, "electronic_permittivity": 2.56, "refractive_index_at_589_nm": 1.64, "refractive_index_at_589_nm_by_polarisation": {"across c": 1.64, "along c": 1.63}, "birefringence_at_long_wavelengths": 0.016, "birefringence_at_589_nm": 0.011, "abbe_number": 16, "onset_of_direct_absorption_at_1_per_μm_eV": 3.27, "onset_above_band_gap_eV": 0.05, "onset_of_direct_absorption_at_10_per_μm_eV": 3.33, "direct_absorption_at_589_nm_per_μm": 0, "efficiency_of_an_ideal_solar_cell_0.5_μm_thick_by_direct_absorption_percent": 1.7}, "structure": {"cell": {"a": 5.275, "c": 10.195}, "sites": [["Ag", "2b", 0, 0, 0], ["Ni", "2c", "1/3", "2/3", 0.25], ["Fe", "2d", "2/3", "1/3", 0.25], ["F", "12i", 0.0086, 0.3745, 0.6457]], "relaxed_in": "r²SCAN+U (U = 2.4 eV on Ni and 2.5 eV on Fe)", "starting_structure": "a calculated one from the Alexandria database"}, "ground_state": {"method": "r²SCAN+U", "program": "dft", "energy_above_hull_meV_per_atom": 34, "magnetic_order": "antiferromagnetic", "kind_of_order_is_decided_in_this_method": false}, "notes_on_the_results": {"notes": ["Every transition is moved up by 1.40 eV, which makes the least direct gap 3.26 eV, as in HSE06. The band gap in HSE06 is 3.22 eV, and without phonons nothing is absorbed between the two.", "The transition across r²SCAN+U's least direct gap, at a point near k = (0.34, 0.32, 0.27), is weak: its Kane energy 2|p|²/m is 0.01 eV, as a mean over polarisations (0.02 across c and 0.00 along c). That is summed over the 2 transitions within about 0.03 eV of the lowest. No transition at that point up to 3.0 eV higher has a mean Kane energy of 1 eV. But absorption is strong just above that gap, so the transition across the least direct gap doesn't describe the edge.", "The polarisations' onsets lie close together: their spread, from where one reaches 1 per μm to where all do, is 0.01 eV.", "Up to 10 eV, the mean ε₂, smoothed, has 7 peaks, of which the lowest in energy and the most prominent are 1.7 at 3.4 eV, 1.1 at 4.4 eV, 2.1 at 8.2 eV and 2.3 at 9.6 eV.", "The remaining notes are on the crystal's structure and ground state.", "The magnetic order is undecided, since the lowest states are too close to rank with confidence."]}, "run_times": {"this_property": ["HSE06 single point with band energies (18 atoms, 32 k-points, bands at 3 k-points, spin-polarised): 1.7 min on 16 vCPUs (AMD EPYC).", "r²SCAN+U single point with independent-particle optics, 2 runs (18 atoms, 196 k-points, spin-polarised): 49 s (1 k-point for the optics, 46 empty bands) and 10 min (74 empty bands) on 16 vCPUs (AMD EPYC).", "Together these used 3.3 vCPU-hours."]}}